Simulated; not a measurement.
{"formula": "La2Ag4InSn3", "space_group": "P-4m2", "property": "orbital make-up of the electronic states", "method": {"name": "r²SCAN, with Löwdin's projections of the states", "program": "our DFT code", "known_error": "In our tests on 61 crystals, our DFT code and VASP agreed within 0.05 eV on a centre and 1 point on a share nine times in ten, but another choice of orbitals often changes a share by 10 to 60% of itself, and typically moves a centre by 0.1 eV, or by 0.3 for an early metal's d and 0.7 for a metal's p."}, "notes": ["Our DFT code projects the states on free atoms' orbitals, made orthogonal by Löwdin's method, and our own script averages over energy, so counts and shares are approximate.", "A shell's centre is the mean energy of the middle 80% of its filled states, over all its element's atoms, and its marks are the means around their 10% and 90% points. Its count includes its share of the bonds, so a formally empty shell has one too.", "Energies are from the Fermi level, and states are counted down to −12 eV, or −17 for La 5d, In 5s, In 5p, Sn 5s and Sn 5p. A shell may have gaps between its marks, so its centre is a mean and needn't be a level. Weight in a distant band can pull a mark far out, and the centre too.", "Densities of states are of both spins, and are converged to about 5%, except beside narrow peaks and in dips. Those at the Fermi level are averaged over about 0.1 eV, so beside a steep edge they take in its tail.", "The rest of the states lies in shells that aren't named, such as most elements' outer s, or in no orbital, as between the atoms. Most metals' empty p shells aren't projected on, so their neighbours' counts and shares take in part of that weight.", "The d shell of La is wide enough to take in part of the neighbours' states, so its weight in the filled states and at the Fermi level can be too high.", "The f shell of La is empty in the free atom, so its count is mixed in from other states, and its weight in the filled states and at the Fermi level depends much on the projection.", "These states are calculated without spin–orbit coupling, which would split In 5p and Sn 5p."], "values": {"filled_shells": {"La 5d": {"electrons_per_atom": 2.1, "centre_eV": -2.02, "lower_mark_eV": -6.5, "upper_mark_eV": -0.3}, "La 4f": {"electrons_per_atom": 0.1, "centre_eV": -1.37, "lower_mark_eV": -4.9, "upper_mark_eV": -0.2}, "Ag 4d": {"electrons_per_atom": 9.7, "centre_eV": -5.25, "lower_mark_eV": -5.9, "upper_mark_eV": -4.3}, "In 5s": {"electrons_per_atom": 1.3, "centre_eV": -5.66, "lower_mark_eV": -8.7, "upper_mark_eV": -1.7}, "In 5p": {"electrons_per_atom": 2.3, "centre_eV": -2.95, "lower_mark_eV": -7.7, "upper_mark_eV": -0.6}, "Sn 5s": {"electrons_per_atom": 1.4, "centre_eV": -7.61, "lower_mark_eV": -9.1, "upper_mark_eV": -2.9}, "Sn 5p": {"electrons_per_atom": 3.1, "centre_eV": -2.57, "lower_mark_eV": -5.8, "upper_mark_eV": -0.6}}, "states_at_the_fermi_level_per_eV_per_atom": 0.36, "mean_states_per_eV_per_atom_in_ranges_from_the_fermi_level": {"−1.5 to 0 eV": 0.53, "−0.3 to 0 eV": 0.37, "0 to 0.3 eV": 0.42, "0 to 1.5 eV": 0.45}, "shares_at_the_fermi_level_percent": {"La 5d": 34, "Sn 5p": 33, "In 5p": 9, "Ag 4d": 7, "La 4f": 6, "Sn 5s": 2, "In 5s": 2, "the rest": 6}, "states_at_the_fermi_level_per_eV_per_atom_of_its_element": {"La 5d": 0.61, "La 4f": 0.11, "Ag 4d": 0.066, "In 5s": 0.07, "In 5p": 0.33, "Sn 5s": 0.028, "Sn 5p": 0.41}}, "structure": {"cell": {"a": 4.55, "c": 11.819}, "sites": [["La", "2g", 0, 0.5, 0.2393], ["Ag", "1a", 0, 0, 0], ["Ag", "1b", 0.5, 0.5, 0], ["Ag", "2g", 0, 0.5, 0.6398], ["In", "1c", 0.5, 0.5, 0.5], ["Sn", "1d", 0, 0, 0.5], ["Sn", "2g", 0, 0.5, 0.8649]], "relaxed_in": "r²SCAN", "starting_structure": "a calculated one from the Alexandria database"}, "ground_state": {"method": "r²SCAN", "program": "our DFT code", "energy_above_hull_meV_per_atom": 23, "magnetic_order": "none"}, "notes_on_the_results": {"notes": ["Within 1.5 eV of the Fermi level the density of states, per eV and atom and averaged over about 0.1 eV, is highest (1.77) at the upper end of that range. Within 1.5 eV of the Fermi level it is lowest (0.17) at +0.95 eV."]}, "run_times": {"this_property": ["Our DFT code, r²SCAN single point with density of states (10 atoms, 192 k-points, 1,350-point k-mesh for the density of states): 35 s on 16 vCPUs (AMD EPYC)."]}}